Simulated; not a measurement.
{"formula": "ScAlN2", "space_group": "Pmc2_1", "property": "point defect", "of": {"defect": "interstitial H"}, "method": {"name": "r²SCAN supercell at one k-point, searched from several starting structures in PBEsol, corrected for its size, and set against HSE06's band edges", "program": "VASP 6.6.1, with our DFT code for the band edges and the permittivity, and pydefect 0.10.1 for the correction", "known_error": "Hydrogen's levels were 0.07 eV from measured ones on average in eight semiconductors, though in wide gaps it came out deep where a shallow state is also seen; formation energies were 0.5 eV off for Schottky and Frenkel pairs, nearly all in halides, and a like calculation of neutral oxygen vacancies was 0.8 eV off."}, "notes": ["Charges from +1 to −1 were calculated, in a supercell of 64 atoms whose images lie 9.9 Å apart. There, at one mean-value k-point, away from Γ, VASP relaxed twelve defect structures with PBEsol, and then, with r²SCAN, the best at each charge that the defect held. A relaxation stops, often at its first step in the second functional, once it is predicted to gain under 4 meV more in the first or 8 meV in the second, and that gain is counted. One that runs out of steps may have up to 50 meV left. The size correction (after Kumagai and Oba) uses a static permittivity of 9.8 to 15.4 by axis.", "Only its likeliest places were calculated, so a lower one may have been missed. Only the nearest neighbours are listed, so longer bonds may be left out. HSE06 often makes so wide a gap too narrow, by a few tenths of an eV or, in the widest, by over 2 eV, so levels may lie further from one edge or both than is given, and one just inside the true gap may be missed. The edges' error also passes into the formation energies of charged states, and of those with a shallow or localised carrier.", "The remaining notes are on the crystal's structure and ground state.", "The gap in r²SCAN is typically 20 to 30% too narrow, by our tests."], "caution": "Some of these results are doubtful; see the notes after them.", "structure": {"cell": {"a": 3.323, "b": 5.904, "c": 4.952}, "sites": [["Sc", "2a", 0, 0.1755, 0], ["Al", "2b", 0.5, 0.3403, 0.4814], ["N", "2a", 0, 0.1831, 0.5643], ["N", "2b", 0.5, 0.3594, 0.1015]], "relaxed_in": "r²SCAN", "starting_structure": "an ordered model of a disordered alloy, made by putting other elements into a structure from the Materials Project or the Crystallography Open Database and relaxing it with the learned potential PET-OMat"}, "values": {"host_band_gap_eV": 4.22, "stable_charges": [1, -1], "transition_levels": [{"charges": "+1/-1", "above_valence_band_eV": 2.41, "below_conduction_band_eV": 1.82}], "formation_energy_with_fermi_level_at_valence_band_top_eV": {"+1": -0.65, "-1": 4.16}, "formation_energy_with_fermi_level_in_mid_gap_eV": 1.46, "growth_for_these_energies": {"favours_the_defect": "most", "chemical_potentials_from_elements_at_0_K_eV": {"H": -0.71}, "in_equilibrium_with": ["H₂ gas at 1000 K and 1 bar"]}}, "ground_state": {"method": "r²SCAN", "program": "our DFT code", "energy_above_hull_meV_per_atom": 197, "magnetic_order": "none"}, "notes_on_the_results": {"notes": ["Aligned by the mean electrostatic potential, HSE06's valence-band top lies 0.62 eV below r²SCAN's, and its conduction-band bottom 0.20 eV above r²SCAN's, whose gap is 3.41 eV with the supercell's settings. Unless it is said below, a deep level stays put while those edges move, so its depth changes by that edge's shift.", "The level (+1/−1) takes more than one electron at once (negative U), and there the charge 0 lies 1.00 eV higher with its electron self-trapped (and its self-interaction taken out).", "At a charge of +1, it has 1 N at 1.06 Å. At a charge of −1, it has 4 Sc at 2.08 to 2.38 Å, 1 Al at 2.11 Å and 5 N at 2.43 Å.", "These further numbers aren't settled. The distortion that traps the electron costs 0.69 eV, so that its light would peak at 2.72 eV.", "With the Fermi level at the valence-band top, the formation energy is 2.75 eV at a charge of 0. By these runs that charge is never stable.", "H₂ is taken as no richer than at 1000 K and 1 bar, and all else is at 0 K. With the Fermi level less than 0.65 eV above the valence-band top, or less than 0.06 eV below the conduction-band bottom, its energy is below zero, so it would form until it had pushed the Fermi level back.", "The remaining notes are on the crystal's structure and ground state.", "Another structure of this formula, one from the Materials Project in space group Pna2_1, lies 20 meV per atom below the crystal."]}, "run_times": {"this_property": ["Our DFT code, r²SCAN single point (8 atoms, 90 k-points): 6 s on 4 vCPUs (Intel Xeon).", "Our DFT code, HSE06 single point with band energies (8 atoms, 64 k-points, bands at 2 k-points): 16 s on 16 vCPUs (AMD EPYC).", "Our DFT code, r²SCAN single point with band energies (8 atoms, 250 k-points, bands at 4 k-points): 10 s on 4 vCPUs (Intel Xeon).", "Our DFT code, r²SCAN DFPT Γ-point phonons, permittivity and Born charges with their ground state (8 atoms, 90 k-points, further k-points of its own for the field's response): 10 s on 16 vCPUs (AMD EPYC).", "pydefect, finite-size charge corrections, 16 runs: 2 to 3 s each on 4 vCPUs (Intel Xeon), summing to 38 s.", "Its runs, timed or not, include those on the perfect crystal, and any on an element, but not those behind its hull of competing phases."]}}